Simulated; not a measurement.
{"material": "P-3m1 PtTe₂(0001) on Fm-3m TiC(100)", "family": "joints between two conductors", "design": {"substrate": "TiC", "film": "PtTe2", "fit": 1}, "method": "One abrupt interface between two stoichiometric slabs in vacuum, at 0 K, with the film strained to the substrate. Indices are on the axes of each space group's standard setting. Each crystal was relaxed beforehand in r²SCAN+rVV10 in VASP. The learned potential PET-MAD ranked its faces and endings, and with D3 chose the arrangement, and but for magnetic metals and some other magnets set the film's thinning and inner displacements and each slab's far face, which DFT holds as they are. r²SCAN+rVV10 in our DFT code (PAW, 480 eV, dipole correction) relaxed up to 6 Å on each side of the interface, and the same atoms of each slab alone, for up to three pairs of endings. The values are those of the pair with the highest work of separation less the cost of its two cuts, which is the potential's less what the bare slabs gain in DFT.", "check_against_measurements": {"summary": "The works were compared with published values for 30 pairs. The 6 pairs of solid elements, whose values rest on estimated surface energies, were 0.27 J/m² off (root mean square), but the 24 of a metal on a carbide, nitride or boride, mostly measured as liquid drops and then raised by 28% (the median by which the solid metals' calculated surface energies exceed their liquids' measured surface tensions), were 1.3 J/m² too high on average, and their differences hardly beat predicting none (1.15 against 1.26 J/m²). The work functions of 41 faces, nearly all of elements, were 0.31 eV off, and 0.11 eV too low on average. Works between other compounds, and the distance, are unchecked. About a fifth of the library was added after this comparison: most of its magnets, ordered alloys and semimetals, every crystal of over 24 atoms, and those with Pr, Nd or a noble gas.", "properties": {"work of separation": {"bar": "missed, with an error in a change of 1.18 J/m², against a bar of 0.45 and 1.44 for predicting no change", "least_change_taken_as_resolved": "1.45 J/m²"}, "contact potential": {"bar": "missed, with an error in a change of 0.41 eV, against a bar of 0.30 and 0.82 for predicting no change", "least_change_taken_as_resolved": "0.45 eV"}}}, "warnings": ["Nothing tests how far the two crystals would react in time, or whether this interface could be grown. Other faces, endings or oxygen contents can give very different values."], "substrate": {"formula": "TiC", "space_group": "Fm-3m", "lattice_lengths_A": [4.326, 4.326, 4.326], "face": "(100)", "cells_in_the_ending": 1, "outer_planes_before_relaxing": "TiC, TiC at 2.2 Å", "on_the_relaxed_bare_face": "each element's outermost atom lies at a depth of 0.0 Å for C and 0.1 Å for Ti", "bare_work_function_eV": 4.62}, "film": {"formula": "PtTe2", "space_group": "P-3m1", "lattice_lengths_A": [4.042, 4.042, 5.304], "face": "(0001)", "cells_in_the_ending": 1, "outer_planes_before_relaxing": "Te, Pt at 1.4 Å, Te at 2.7 Å", "on_the_relaxed_bare_face": "each element's outermost atom lies at a depth of 0.0 Å for Te and 1.4 Å for Pt", "note": "The lattice lengths are the unstrained crystal's, and the bare levels the strained film's.", "bare_work_function_eV": 4.48}, "fit": "10 cells of PtTe₂(0001) on 15 of TiC(100), with [1-100] along [01-3], in 140.4 Å² and 270 atoms; the film is strained by +1.5% and −2.3% in the plane and +1.0% along its normal", "values": {"work_of_separation_J_per_m2": 0.61, "shortest_distance_across_A": 2.3, "contact_potential_eV": -0.14}, "standard_errors": {}, "definitions": {"work_of_separation_J_per_m2": "The energy to part the interface into two relaxed slabs, with the film still strained.", "shortest_distance_across_A": "The shortest distance between an atom of the substrate and one of the film.", "contact_potential_eV": "The film's work function less the substrate's, on the bare faces that join."}, "search": ["the learned potential PET-MAD, with D3's dispersion, relaxed 32 placings, and has a work of separation of 0.84 J/m² for this one", "TiC ends, before relaxing and in one cell of its face, in TiC, TiC at 2.2 Å", "PtTe₂ ends, before relaxing and in one cell of its face, in Te, Pt at 1.4 Å, Te at 2.7 Å"], "other_endings": [], "bonding": "shortest distance across 2.30 Å (Te–C, the film's atom first); contacts within 1.17 times their covalent radii and 0.7 Å of both atoms' shortest: Te–C 1.4 per nm² at 2.30–2.34 Å, Te–Ti 7.8 per nm² at 2.89–3.47 Å", "structure": {"cell_A": [[3.059, 6.118, 0.0], [-18.353, 9.177, 0.0], [0.0, 0.0, 40.32]], "symbols": "Ti C Ti C Ti C Ti C Ti C Ti C Ti C Ti C Ti C Ti C Ti C Ti C Ti C Ti C Ti C Ti C Ti C Ti C Ti C Ti C Ti C Ti C Ti C Ti C Ti C Ti C Ti C Ti C Ti C Ti C Ti C Ti C Ti C Ti C Ti C Ti C Ti C Ti C Ti C Ti C Ti C Ti C Ti C Ti C Ti C Ti C Ti C Ti C Ti C Ti C Ti C Ti C Ti C Ti C Ti C Ti C Ti C Ti C Ti C Ti C Ti C Ti C Ti C Ti C Ti C Ti C Ti C Ti C Ti C Ti C Ti C Ti C Ti C Ti C Ti C Ti C Ti C Ti C Ti C Ti C Ti C Ti C Ti C Ti C Ti C Ti C Ti C Ti C Ti C Ti C Te Pt Te Te Pt Te Te Pt Te Te Pt Te Te Pt Te Te Pt Te Te Pt Te Te Pt Te Te Pt Te Te Pt Te Te Pt Te Te Pt Te Te Pt Te Te Pt Te Te Pt Te Te Pt Te Te Pt Te Te Pt Te Te Pt Te Te Pt Te Te Pt Te Te Pt Te Te Pt Te Te Pt Te Te Pt Te Te Pt Te Te Pt Te Te Pt Te Te Pt Te Te Pt Te", "substrate_atoms": 180, "positions_from_the_learned_potential_A": [[-13.77, 10.71, 6.73], [-15.3, 9.18, 6.63], [-15.3, 9.18, 8.82], [-13.77, 10.71, 8.8], [-13.77, 10.71, 10.96], [-15.29, 9.18, 10.95], [-15.29, 9.17, 13.12], [-13.77, 10.7, 13.12], [-13.77, 10.69, 15.27], [-15.3, 9.16, 15.29], [-15.3, 9.15, 17.37], [-13.79, 10.69, 17.44], [-13.77, 13.77, 6.73], [-15.3, 12.24, 6.63], [-15.3, 12.24, 8.82], [-13.77, 13.76, 8.8], [-13.77, 13.77, 10.96], [-15.29, 12.23, 10.95], [-15.29, 12.23, 13.11], [-13.77, 13.76, 13.12], [-13.77, 13.75, 15.26], [-15.3, 12.21, 15.28], [-15.3, 12.21, 17.38], [-13.81, 13.74, 17.42], [-10.71, 7.65, 6.73], [-9.18, 12.24, 6.63], [-12.24, 6.12, 8.82], [-10.71, 7.65, 8.8], [-10.71, 7.65, 10.96], [-9.18, 12.23, 10.95], [-12.24, 6.12, 13.12], [-10.71, 7.65, 13.13], [-10.71, 7.65, 15.27], [-9.18, 12.23, 15.29], [-9.18, 12.23, 17.4], [-10.71, 7.65, 17.44], [-10.71, 10.71, 6.73], [-12.24, 9.18, 6.63], [-12.24, 9.18, 8.82], [-10.71, 10.71, 8.8], [-10.71, 10.71, 10.96], [-12.24, 9.18, 10.95], [-12.24, 9.18, 13.12], [-10.71, 10.7, 13.13], [-10.7, 10.7, 15.28], [-12.24, 9.17, 15.29], [-12.24, 9.18, 17.4], [-10.7, 10.71, 17.44], [-13.77, 7.65, 6.73], [-12.24, 12.24, 6.63], [-12.24, 12.24, 8.82], [-13.77, 7.65, 8.8], [-13.77, 7.65, 10.96], [-12.24, 12.23, 10.95], [-12.24, 12.23, 13.12], [-13.77, 7.64, 13.12], [-13.76, 7.64, 15.27], [-12.24, 12.22, 15.29], [-12.24, 12.22, 17.35], [-13.76, 7.64, 17.44], [-7.65, 7.65, 6.73], [-9.18, 6.12, 6.63], [-9.18, 6.12, 8.82], [-7.65, 7.65, 8.8], [-7.65, 7.65, 10.96], [-9.18, 6.12, 10.95], [-9.18, 6.13, 13.12], [-7.65, 7.65, 13.12], [-7.64, 7.66, 15.26], [-9.18, 6.13, 15.29], [-9.18, 6.13, 17.35], [-7.61, 7.65, 17.43], [-7.65, 10.71, 6.73], [-9.18, 9.18, 6.63], [-9.18, 9.18, 8.82], [-7.65, 10.71, 8.8], [-7.65, 10.71, 10.96], [-9.18, 9.18, 10.95], [-9.18, 9.18, 13.12], [-7.65, 10.71, 13.12], [-7.65, 10.71, 15.27], [-9.17, 9.18, 15.3], [-9.17, 9.18, 17.39], [-7.64, 10.71, 17.44], [-4.59, 4.59, 6.73], [-3.06, 9.18, 6.63], [-6.12, 3.06, 8.82], [-4.59, 4.59, 8.8], [-4.59, 4.59, 10.96], [-3.06, 9.18, 10.95], [-6.12, 3.07, 13.11], [-4.58, 4.59, 13.12], [-4.59, 4.6, 15.26], [-6.11, 3.07, 15.29], [-6.15, 3.11, 17.35], [-4.57, 4.6, 17.41], [-4.59, 7.65, 6.73], [-6.12, 6.12, 6.63], [-6.12, 6.12, 8.82], [-4.59, 7.65, 8.8], [-4.59, 7.65, 10.96], [-6.12, 6.12, 10.95], [-6.11, 6.13, 13.11], [-4.58, 7.65, 13.12], [-4.59, 7.66, 15.26], [-6.11, 6.13, 15.27], [-6.12, 6.15, 17.36], [-4.57, 7.69, 17.42], [-7.65, 4.59, 6.73], [-6.12, 9.18, 6.63], [-6.12, 9.18, 8.82], [-7.65, 4.59, 8.8], [-7.65, 4.59, 10.96], [-6.12, 9.18, 10.95], [-6.12, 9.19, 13.11], [-7.65, 4.59, 13.12], [-7.65, 4.61, 15.24], [-6.11, 9.19, 15.28], [-6.11, 9.2, 17.37], [-7.61, 4.63, 17.42], [-1.53, 4.59, 6.73], [-3.06, 3.06, 6.63], [-3.06, 3.06, 8.82], [-1.53, 4.59, 8.8], [-1.53, 4.59, 10.96], [-3.06, 3.06, 10.95], [-3.06, 3.06, 13.11], [-1.53, 4.59, 13.13], [-1.53, 4.59, 15.25], [-3.06, 3.06, 15.3], [-3.04, 3.06, 17.36], [-1.54, 4.59, 17.53], [-1.53, 7.65, 6.73], [-3.06, 6.12, 6.63], [-3.06, 6.12, 8.82], [-1.53, 7.65, 8.8], [-1.53, 7.65, 10.96], [-3.06, 6.12, 10.95], [-3.06, 6.12, 13.11], [-1.53, 7.65, 13.13], [-1.54, 7.66, 15.25], [-3.04, 6.13, 15.31], [-3.12, 6.14, 17.39], [-1.51, 7.63, 17.54], [-16.83, 10.71, 6.73], [3.06, 6.12, 6.63], [-0.0, 0.0, 8.82], [-16.83, 10.71, 8.8], [-16.82, 10.71, 10.96], [3.06, 6.12, 10.95], [-15.29, 15.29, 13.11], [-16.83, 10.7, 13.12], [-16.82, 10.68, 15.25], [-15.3, 15.28, 15.27], [-15.3, 15.27, 17.36], [-16.85, 10.67, 17.42], [1.53, 4.59, 6.73], [-0.0, 3.06, 6.63], [-0.0, 3.06, 8.82], [1.53, 4.59, 8.8], [1.53, 4.59, 10.96], [-0.0, 3.06, 10.95], [0.0, 3.06, 13.11], [1.52, 4.58, 13.12], [1.54, 4.57, 15.25], [-0.01, 3.05, 15.28], [0.04, 3.0, 17.32], [1.51, 4.57, 17.4], [-1.53, 1.53, 6.73], [-0.0, 6.12, 6.63], [-0.0, 6.12, 8.82], [-1.53, 1.53, 8.8], [-1.53, 1.53, 10.96], [-0.0, 6.12, 10.95], [-0.0, 6.12, 13.11], [-1.53, 1.53, 13.12], [-1.52, 1.52, 15.25], [-0.01, 6.11, 15.29], [0.06, 6.11, 17.33], [-1.55, 1.53, 17.39], [-11.45, 11.69, 33.69], [-10.11, 9.78, 32.3], [-9.08, 11.84, 30.93], [-11.39, 11.81, 28.27], [-10.06, 9.89, 26.89], [-9.03, 11.95, 25.52], [-11.33, 11.95, 23.05], [-10.02, 10.0, 21.67], [-9.07, 12.1, 20.27], [-15.12, 13.52, 33.69], [-13.78, 11.61, 32.3], [-12.75, 13.68, 30.93], [-15.06, 13.64, 28.27], [-13.73, 11.72, 26.89], [-12.7, 13.78, 25.52], [-14.93, 13.79, 22.96], [-13.62, 11.9, 21.6], [-15.55, 7.89, 20.22], [-14.81, 9.55, 33.69], [-13.48, 7.64, 32.3], [-12.45, 9.7, 30.93], [-14.75, 9.67, 28.27], [-13.42, 7.75, 26.89], [-12.39, 9.8, 25.52], [-14.66, 9.84, 23.0], [-13.34, 7.9, 21.71], [-12.3, 9.9, 20.27], [-0.44, 6.18, 33.69], [0.9, 4.27, 32.3], [1.93, 6.34, 30.93], [-0.38, 6.3, 28.27], [0.96, 4.38, 26.89], [1.98, 6.44, 25.52], [-0.47, 6.38, 22.63], [1.07, 4.5, 21.53], [2.19, 6.46, 20.13], [-0.13, 2.21, 33.69], [-17.15, 9.47, 32.3], [-16.12, 11.54, 30.93], [-0.07, 2.33, 28.27], [-17.09, 9.58, 26.89], [-16.06, 11.64, 25.52], [-0.14, 2.48, 22.79], [-16.99, 9.73, 21.6], [-15.9, 11.81, 20.23], [-4.11, 8.02, 33.69], [-2.77, 6.11, 32.3], [-1.74, 8.17, 30.93], [-4.05, 8.14, 28.27], [-2.71, 6.22, 26.89], [-1.69, 8.27, 25.52], [-3.99, 8.1, 22.73], [-2.75, 6.22, 21.14], [-1.71, 8.25, 19.73], [-3.8, 4.04, 33.69], [-2.46, 2.13, 32.3], [-1.43, 4.19, 30.93], [-3.74, 4.16, 28.27], [-2.41, 2.24, 26.89], [-1.38, 4.3, 25.52], [-3.73, 4.16, 22.58], [-2.38, 2.29, 21.21], [-1.23, 4.33, 19.74], [-7.78, 9.85, 33.69], [-6.44, 7.94, 32.3], [-5.41, 10.01, 30.93], [-7.72, 9.97, 28.27], [-6.39, 8.05, 26.89], [-5.36, 10.11, 25.52], [-7.65, 10.07, 22.95], [-6.41, 8.11, 21.56], [-5.45, 10.12, 20.12], [-7.47, 5.88, 33.69], [-6.13, 3.97, 32.3], [-5.1, 6.03, 30.93], [-7.41, 6.0, 28.27], [-6.08, 4.08, 26.89], [-5.05, 6.13, 25.52], [-7.44, 6.02, 22.91], [-6.12, 4.07, 21.39], [-5.26, 6.18, 20.07], [-11.14, 7.71, 33.69], [-9.81, 5.8, 32.3], [-8.77, 7.86, 30.93], [-11.08, 7.83, 28.27], [-9.75, 5.91, 26.89], [-8.72, 7.97, 25.52], [-10.98, 7.92, 23.01], [-9.76, 6.0, 21.51], [-8.76, 8.17, 20.2]], "relaxed_positions_A": [[-13.77, 10.71, 6.73], [-15.3, 9.18, 6.63], [-15.3, 9.18, 8.82], [-13.77, 10.71, 8.8], [-13.77, 10.71, 10.96], [-15.29, 9.18, 10.95], [-15.29, 9.17, 13.11], [-13.77, 10.7, 13.13], [-13.76, 10.7, 15.26], [-15.3, 9.17, 15.29], [-15.3, 9.16, 17.38], [-13.78, 10.71, 17.45], [-13.77, 13.77, 6.73], [-15.3, 12.24, 6.63], [-15.3, 12.24, 8.82], [-13.77, 13.76, 8.8], [-13.77, 13.77, 10.96], [-15.29, 12.23, 10.95], [-15.29, 12.23, 13.11], [-13.76, 13.76, 13.13], [-13.77, 13.76, 15.25], [-15.3, 12.23, 15.28], [-15.3, 12.21, 17.38], [-13.8, 13.75, 17.45], [-10.71, 7.65, 6.73], [-9.18, 12.24, 6.63], [-12.24, 6.12, 8.82], [-10.71, 7.65, 8.8], [-10.71, 7.65, 10.96], [-9.18, 12.23, 10.95], [-12.24, 6.12, 13.11], [-10.71, 7.65, 13.13], [-10.71, 7.65, 15.26], [-9.18, 12.24, 15.29], [-9.17, 12.23, 17.39], [-10.7, 7.65, 17.46], [-10.71, 10.71, 6.73], [-12.24, 9.18, 6.63], [-12.24, 9.18, 8.82], [-10.71, 10.71, 8.8], [-10.71, 10.71, 10.96], [-12.24, 9.18, 10.95], [-12.24, 9.18, 13.11], [-10.71, 10.71, 13.13], [-10.71, 10.71, 15.26], [-12.23, 9.18, 15.29], [-12.23, 9.18, 17.4], [-10.7, 10.71, 17.47], [-13.77, 7.65, 6.73], [-12.24, 12.24, 6.63], [-12.24, 12.24, 8.82], [-13.77, 7.65, 8.8], [-13.77, 7.65, 10.96], [-12.24, 12.23, 10.95], [-12.24, 12.23, 13.11], [-13.77, 7.65, 13.13], [-13.76, 7.64, 15.26], [-12.23, 12.23, 15.3], [-12.24, 12.23, 17.37], [-13.76, 7.65, 17.46], [-7.65, 7.65, 6.73], [-9.18, 6.12, 6.63], [-9.18, 6.12, 8.82], [-7.65, 7.65, 8.8], [-7.65, 7.65, 10.96], [-9.18, 6.12, 10.95], [-9.18, 6.12, 13.11], [-7.65, 7.65, 13.13], [-7.65, 7.66, 15.25], [-9.18, 6.12, 15.29], [-9.18, 6.13, 17.35], [-7.62, 7.65, 17.45], [-7.65, 10.71, 6.73], [-9.18, 9.18, 6.63], [-9.18, 9.18, 8.82], [-7.65, 10.71, 8.8], [-7.65, 10.71, 10.96], [-9.18, 9.18, 10.95], [-9.18, 9.18, 13.11], [-7.65, 10.71, 13.13], [-7.65, 10.71, 15.26], [-9.17, 9.18, 15.29], [-9.17, 9.17, 17.39], [-7.64, 10.71, 17.46], [-4.59, 4.59, 6.73], [-3.06, 9.18, 6.63], [-6.12, 3.06, 8.82], [-4.59, 4.59, 8.8], [-4.59, 4.59, 10.96], [-3.06, 9.18, 10.95], [-6.12, 3.06, 13.11], [-4.59, 4.59, 13.13], [-4.59, 4.59, 15.26], [-6.11, 3.06, 15.29], [-6.14, 3.09, 17.35], [-4.58, 4.59, 17.44], [-4.59, 7.65, 6.73], [-6.12, 6.12, 6.63], [-6.12, 6.12, 8.82], [-4.59, 7.65, 8.8], [-4.59, 7.65, 10.96], [-6.12, 6.12, 10.95], [-6.12, 6.12, 13.11], [-4.59, 7.65, 13.13], [-4.59, 7.66, 15.25], [-6.12, 6.13, 15.28], [-6.12, 6.14, 17.36], [-4.58, 7.68, 17.45], [-7.65, 4.59, 6.73], [-6.12, 9.18, 6.63], [-6.12, 9.18, 8.82], [-7.65, 4.59, 8.8], [-7.65, 4.59, 10.96], [-6.12, 9.18, 10.95], [-6.12, 9.18, 13.11], [-7.65, 4.59, 13.13], [-7.66, 4.6, 15.24], [-6.12, 9.19, 15.29], [-6.11, 9.2, 17.37], [-7.62, 4.61, 17.45], [-1.53, 4.59, 6.73], [-3.06, 3.06, 6.63], [-3.06, 3.06, 8.82], [-1.53, 4.59, 8.8], [-1.53, 4.59, 10.96], [-3.06, 3.06, 10.95], [-3.06, 3.06, 13.11], [-1.53, 4.59, 13.14], [-1.53, 4.59, 15.25], [-3.06, 3.06, 15.3], [-3.06, 3.06, 17.36], [-1.55, 4.58, 17.52], [-1.53, 7.65, 6.73], [-3.06, 6.12, 6.63], [-3.06, 6.12, 8.82], [-1.53, 7.65, 8.8], [-1.53, 7.65, 10.96], [-3.06, 6.12, 10.95], [-3.06, 6.12, 13.11], [-1.53, 7.65, 13.14], [-1.53, 7.65, 15.25], [-3.05, 6.12, 15.31], [-3.1, 6.12, 17.38], [-1.52, 7.63, 17.54], [-16.83, 10.71, 6.73], [3.06, 6.12, 6.63], [-0.0, 0.0, 8.82], [-16.83, 10.71, 8.8], [-16.82, 10.71, 10.96], [3.06, 6.12, 10.95], [-15.29, 15.29, 13.11], [-16.83, 10.7, 13.12], [-16.81, 10.69, 15.25], [-15.3, 15.29, 15.28], [-15.3, 15.28, 17.36], [-16.85, 10.68, 17.45], [1.53, 4.59, 6.73], [-0.0, 3.06, 6.63], [-0.0, 3.06, 8.82], [1.53, 4.59, 8.8], [1.53, 4.59, 10.96], [-0.0, 3.06, 10.95], [0.0, 3.06, 13.11], [1.53, 4.59, 13.12], [1.54, 4.58, 15.25], [-0.0, 3.05, 15.29], [0.02, 3.02, 17.34], [1.52, 4.57, 17.44], [-1.53, 1.53, 6.73], [-0.0, 6.12, 6.63], [-0.0, 6.12, 8.82], [-1.53, 1.53, 8.8], [-1.53, 1.53, 10.96], [-0.0, 6.12, 10.95], [0.0, 6.12, 13.11], [-1.53, 1.53, 13.13], [-1.53, 1.52, 15.25], [-0.01, 6.12, 15.31], [0.04, 6.11, 17.36], [-1.54, 1.53, 17.42], [-11.47, 11.67, 33.73], [-10.13, 9.76, 32.34], [-9.1, 11.82, 30.97], [-11.41, 11.79, 28.3], [-10.07, 9.87, 26.93], [-9.05, 11.93, 25.55], [-11.34, 11.94, 23.07], [-10.01, 10.01, 21.69], [-9.05, 12.09, 20.3], [-15.14, 13.51, 33.73], [-13.8, 11.6, 32.34], [-12.77, 13.66, 30.97], [-15.08, 13.63, 28.3], [-13.74, 11.71, 26.93], [-12.72, 13.76, 25.55], [-14.94, 13.79, 22.97], [-13.63, 11.86, 21.62], [-15.58, 7.82, 20.22], [-14.83, 9.53, 33.73], [-13.49, 7.62, 32.34], [-12.46, 9.68, 30.97], [-14.77, 9.65, 28.3], [-13.44, 7.73, 26.93], [-12.41, 9.79, 25.55], [-14.68, 9.83, 23.0], [-13.35, 7.88, 21.73], [-12.31, 9.88, 20.3], [-0.45, 6.16, 33.73], [0.88, 4.25, 32.34], [1.91, 6.32, 30.97], [-0.39, 6.29, 28.3], [0.94, 4.37, 26.93], [1.97, 6.42, 25.55], [-0.44, 6.38, 22.67], [1.08, 4.48, 21.58], [2.13, 6.45, 20.14], [-0.15, 2.19, 33.73], [-17.16, 9.45, 32.34], [-16.13, 11.52, 30.97], [-0.09, 2.31, 28.3], [-17.11, 9.57, 26.93], [-16.08, 11.62, 25.55], [-0.1, 2.47, 22.82], [-17.0, 9.71, 21.59], [-15.93, 11.78, 20.23], [-4.12, 8.0, 33.73], [-2.79, 6.09, 32.34], [-1.76, 8.15, 30.97], [-4.06, 8.12, 28.3], [-2.73, 6.2, 26.93], [-1.7, 8.26, 25.55], [-3.98, 8.15, 22.77], [-2.75, 6.25, 21.21], [-1.7, 8.28, 19.79], [-3.82, 4.02, 33.73], [-2.48, 2.11, 32.34], [-1.45, 4.18, 30.97], [-3.76, 4.14, 28.3], [-2.43, 2.22, 26.93], [-1.4, 4.28, 25.55], [-3.71, 4.17, 22.61], [-2.37, 2.28, 21.28], [-1.23, 4.35, 19.78], [-7.8, 9.84, 33.73], [-6.46, 7.93, 32.34], [-5.43, 9.99, 30.97], [-7.74, 9.96, 28.3], [-6.4, 8.04, 26.93], [-5.37, 10.09, 25.55], [-7.66, 10.09, 22.97], [-6.4, 8.14, 21.6], [-5.42, 10.17, 20.17], [-7.49, 5.86, 33.73], [-6.15, 3.95, 32.34], [-5.12, 6.01, 30.97], [-7.43, 5.98, 28.3], [-6.1, 4.06, 26.93], [-5.07, 6.12, 25.55], [-7.42, 6.07, 22.96], [-6.12, 4.15, 21.48], [-5.23, 6.21, 20.11], [-11.16, 7.69, 33.73], [-9.82, 5.78, 32.34], [-8.79, 7.85, 30.97], [-11.1, 7.82, 28.3], [-9.77, 5.9, 26.93], [-8.74, 7.95, 25.55], [-11.0, 7.94, 23.03], [-9.75, 6.03, 21.58], [-8.73, 8.14, 20.22]], "largest_force_eV_per_A": 0.021}, "run_times": ["structure search with the learned potential PET-MAD and D3 (270 atoms): 304 s on 16 vCPUs (AMD EPYC).", "r²SCAN+rVV10 relaxation of a slab in our DFT code, 3 runs (90 to 270 atoms): 161 to 1,421 s each on 16 vCPUs (AMD EPYC, Intel Xeon).", "r²SCAN+rVV10 single point of a slab in our DFT code (270 atoms): 602 s on 60 vCPUs (Intel Xeon).", "r²SCAN+rVV10 single point of a slab in our DFT code, 2 runs (90 to 180 atoms): 150 to 238 s each on 16 vCPUs (AMD EPYC)."]}